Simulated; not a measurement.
{"title": "H• breaking the last Ge–Ge back bond of (*Ge)GeH₂F, on Ge(111), with one H on each top Ge atom", "sort": "a radical's attack on the last back bond", "process": "chemical etching, by neutral molecules or atoms in a vacuum, with no ions, light or solvent", "equation": "(*Ge)GeH₂F + H(g) → *Ge• + GeH₃F(g)", "notation": "A star marks an atom that is bound to the rest of the solid, a dot a dangling bond, and (g) one molecule or atom in the gas.", "surface": "Ge(111), with one H on each top Ge atom. In place of one H, a further Ge atom with H, H and F was bound to the surface.", "molecules": ["H, hydrogen atom"], "series": [{"series": "A radical breaks one of a surface atom's bonds (the etchant: H; the surface: Ge(111), with one H on each top Ge atom; the site: 1; the bond: to *Ge (a back bond); the atom's bonds to the solid: 1; the atom that the radical attacks: the reacting one; the added atom: Ge)", "what_changes": "the atom's end groups", "here": "H₂F"}], "method": {"slab": "The slab was cut from the bulk crystal, with 3 bilayers and an H-capped back. The lowest bilayer and its H are held. For this record DFT relaxed all but the 27 held atoms of the slab's 75 (Ge₅₅H₁₉F), in a periodic cell of 12.00 by 12.00 Å at 120° (1.25 nm²) that is 27.5 Å high.", "dft": "Plane-wave PAW DFT, with a cutoff of 570 eV (around which the plane waves fade out), a 2×2 mesh of k-points shifted from Γ by 0.5 and 0.5 of a step, Gaussian smearing of 0.01 eV and a dipole correction. Each gas is one molecule in a box, at the same cutoff. Structures were converged on r²SCAN+rVV10's own forces, to 0.03 eV/Å unless a doubt says otherwise, by our optimiser, in which a learned potential only chooses the next point. Each energy is then a single point with a search for lower electronic states, magnetic ones included. The values in HSE06-D3(BJ), rev-vdW-DF2 and RPBE are such single points on r²SCAN+rVV10's structures, and not those methods' own minima or saddles. RPBE has no dispersion term, so can put a state that dispersion binds, as it does a large adsorbed molecule, far too high.", "search": "Paths were searched with the potential PET-MAD (PET-MAD-S 1.6, learned from r²SCAN without spin), with D3(BJ) added. From 1 choice of reacting atoms it relaxed 80 poses with the bonds half made, tried to climb from 2 of them to saddles, and drove the bonds from 10 other starts, and found 10 paths, repeats included. 2 of the lowest paths were then tried in DFT. The record gives one that runs downhill from the gas if there is one, and otherwise the lowest, preferring those without side reactions. Each saddle has a negative curvature in DFT, and was followed down on both sides. A lower path, or another reaction altogether, may exist. Any barrier between the gas and the path's start wasn't searched for in DFT. Beside those counts, a second search from 22 new starts, with another learned potential, offered DFT one further path. Paths that begin after some other reaction were refused. The lowest product was also sought by a second search, from new starts.", "clusters": "A value “on a cluster” is the slab's in HSE06-D3(BJ), plus the named method's less HSE06-D3(BJ)'s on H12FGe5, which is cut from each structure around the reacting atoms, with H on its 9 cut bonds. A gas is its own cluster. Those runs are the DFT code's, all-electron and scalar-relativistic, with the functionals in x2c-TZVPPall with added diffuse functions, and with no counterpoise correction. CCSD(T) is on restricted Hartree–Fock orbitals, with a frozen core and frozen natural orbitals, in x2c-TZVPPall, and MP2 adds the step to x2c-QZVPPall with diffuse functions, without extrapolating. Whatever the cluster leaves out, such as most of a molecule's binding by dispersion, stays the hybrid's. As a test of the cut, the change from r²SCAN+rVV10 to HSE06-D3(BJ) in the reaction energy differs by 0.07 eV between cluster and slab, or 7% of that value.", "zero_point_terms": "They are harmonic, from the vibrations of 9 atoms at and around the reacting bonds, with all the others held.", "warnings": "The optimiser's points go through the program's interface for dynamics, which can warn of a trajectory's energy whenever the search jumps to an unrelated structure. A real change of electronic state at a given structure shows against its single point, and is then listed as a doubt."}, "known_errors": ["For five abstractions of H from silanes and germane by H or Br atoms in the gas, whose measured activation energies are 0.03 to 0.22 eV, r²SCAN+rVV10 and HSE06-D3(BJ) gave no barrier, and CCSD(T) on r²SCAN+rVV10's paths was 67% too low, so all missed our mark. The highest step of one atom's removal didn't predict the measured activation energies of eight whole etches of Si and SiO₂, and missed our mark. Three of those, all by halogens or their atoms, had a stage for which no path to a stable product was found, and the other five were off by 0.8 eV on average (about 80%).", "In a random 44 steps with a whole barrier, a harder search from another seed moved that by a mean 0.04 eV (3%), and lowered no highest saddle by over 0.05 eV, but in two it found only a barrier 0.3 or 0.5 eV (5 or 48%) higher. Of eight with a partial or stray path, it lowered one by 1.05 eV (75% of those barriers' mean). Of 11 with no barrier, it gave a saddle in one. ", "Energies are electronic ones, extrapolated to no smearing, with no zero-point, thermal or entropy terms and no spin–orbit coupling. They hold for this slab and coverage, and the slab's size wasn't varied for this case.", "A radical's barrier depends on the side from which it comes, and even a harder search can miss the best side. "], "doubts": ["Semilocal DFT spreads an unpaired electron too widely, which usually lowers a radical's barriers, and can remove them."], "reacting_bonds": {"mechanism_searched": "The radical binds to the reacting Ge atom, and the bond parts. An attack on the bond's other atom is another step.", "site_and_mechanism": "directly", "bonds_to_form": ["Ge72–H76"], "bonds_to_break": ["Ge72–Ge46"]}, "outcome": "One saddle was found on the path. The step's largest rise is from the path's end to the products apart.", "values": [{"quantity": "barrier", "definition": "The energy of the saddle less that of the path's start. That minimum lies above the reactants apart in ωB97M-V on a cluster, so there the rise from the gas is larger.", "eV": {"r²SCAN+rVV10": 0.04, "CCSD(T) on a cluster": 0.3, "HSE06-D3(BJ)": 0.18, "rev-vdW-DF2": 0.0, "RPBE": 0.13, "ωB97M-V on a cluster": 0.27}, "agreement": "The slab's 3 methods with dispersion span 0.18 eV.", "zero_point_term_to_add_eV": {"r²SCAN+rVV10": 0.03}}, {"quantity": "saddle's energy from the gas", "definition": "The energy of the saddle less that of the reactants apart. It's negative where the saddle lies below the gas's level.", "eV": {"r²SCAN+rVV10": 0.0, "CCSD(T) on a cluster": 0.3, "HSE06-D3(BJ)": 0.17, "rev-vdW-DF2": -0.04, "RPBE": 0.17, "ωB97M-V on a cluster": 0.31}, "agreement": "The slab's 3 methods with dispersion disagree on the sign, and span 0.21 eV.", "zero_point_term_to_add_eV": {"r²SCAN+rVV10": 0.04}}, {"quantity": "reverse barrier", "definition": "The energy of the saddle less that of the path's end.", "eV": {"r²SCAN+rVV10": 1.25, "CCSD(T) on a cluster": 1.47, "HSE06-D3(BJ)": 1.3, "rev-vdW-DF2": 1.33, "RPBE": 1.45, "ωB97M-V on a cluster": 1.55}, "agreement": "The slab's 3 methods with dispersion span 0.08 eV, or 6% of r²SCAN+rVV10's value.", "zero_point_term_to_add_eV": {"r²SCAN+rVV10": -0.16}}, {"quantity": "largest rise", "definition": "Each method's own largest rise from one state to a later one, between the reactants and the products, among the states that it calculated. In r²SCAN+rVV10 it's from the path's end to the products apart.", "eV": {"r²SCAN+rVV10": 0.24, "CCSD(T) on a cluster": 0.3, "HSE06-D3(BJ)": 0.3, "rev-vdW-DF2": 0.21, "RPBE": 0.17, "ωB97M-V on a cluster": 0.31}, "agreement": "The slab's 3 methods with dispersion span 0.09 eV, or 38% of r²SCAN+rVV10's value.", "zero_point_term_to_add_eV": {"r²SCAN+rVV10": -0.02}}, {"quantity": "adsorption energy", "definition": "The energy of the path's start less that of the reactants apart. It's negative where the gas binds, before it reacts. Only places near the reacting sites were searched.", "eV": {"r²SCAN+rVV10": -0.04, "CCSD(T) on a cluster": 0.0, "HSE06-D3(BJ)": -0.01, "rev-vdW-DF2": -0.04, "RPBE": 0.03, "ωB97M-V on a cluster": 0.04}, "agreement": "The slab's 3 methods with dispersion agree on the sign, and span 0.03 eV. ωB97M-V on a cluster has the opposite sign to r²SCAN+rVV10.", "zero_point_term_to_add_eV": {"r²SCAN+rVV10": 0.01}}, {"quantity": "reaction energy", "definition": "The energy of the products apart less that of the reactants apart. It's negative where the step releases energy. The surface after was relaxed from this path's end, and may not be in its lowest form.", "eV": {"r²SCAN+rVV10": -1.0, "CCSD(T) on a cluster": -0.92, "HSE06-D3(BJ)": -0.82, "rev-vdW-DF2": -1.17, "RPBE": -1.41, "ωB97M-V on a cluster": -0.96}, "agreement": "The slab's 3 methods with dispersion agree on the sign, and span 0.35 eV, or 35% of r²SCAN+rVV10's value. RPBE, without dispersion, has the same sign as r²SCAN+rVV10.", "zero_point_term_to_add_eV": {"r²SCAN+rVV10": 0.19}}, {"quantity": "reaction energy before anything leaves", "definition": "The energy of the path's end less that of the reactants apart.", "eV": {"r²SCAN+rVV10": -1.25, "CCSD(T) on a cluster": -1.17, "HSE06-D3(BJ)": -1.12, "rev-vdW-DF2": -1.37, "RPBE": -1.28, "ωB97M-V on a cluster": -1.23}, "agreement": "The slab's 3 methods with dispersion agree on the sign, and span 0.25 eV, or 20% of r²SCAN+rVV10's value. RPBE, without dispersion, has the same sign as r²SCAN+rVV10.", "zero_point_term_to_add_eV": {"r²SCAN+rVV10": 0.2}}, {"quantity": "desorption energy of what leaves", "definition": "The energy of the products apart less that of the path's end. It includes the surface's relaxation afterwards, and no barrier to it was searched for.", "eV": {"r²SCAN+rVV10": 0.24, "CCSD(T) on a cluster": 0.26, "HSE06-D3(BJ)": 0.3, "rev-vdW-DF2": 0.21, "RPBE": -0.13, "ωB97M-V on a cluster": 0.27}, "agreement": "The slab's 3 methods with dispersion agree on the sign, and span 0.09 eV, or 38% of r²SCAN+rVV10's value. RPBE, without dispersion, has the opposite sign to r²SCAN+rVV10.", "zero_point_term_to_add_eV": {"r²SCAN+rVV10": -0.02}}], "rate_constants": {"about": "log₁₀ of rates in s⁻¹ over one saddle at one site, by harmonic transition-state theory. Each takes its method's energies, and r²SCAN+rVV10's quantum vibrations of the atoms that the zero-point terms cover, with those under 50 cm⁻¹ raised to that. The spread is that of the methods with dispersion. It isn't the whole error, since tunnelling, other paths, anharmonic motion and the other atoms' entropy are left out. None is given where a barrier is too low for the theory, or from a molecule that the method binds by under 3kT. They haven't been checked against measurements, and aren't rates of growth or etching.", "tables": [{"of": "From the gas over the saddle. It's for a free site and an ideal gas at 1 Torr, and holds while adsorbed molecules mostly desorb again. None is given where they would mostly fill the site.", "rates": [{"celsius": 25, "log10_per_second": {"r²SCAN+rVV10": 4.8, "CCSD(T) on a cluster": -0.2, "HSE06-D3(BJ)": 1.9, "rev-vdW-DF2": 5.5, "RPBE": 2.1, "ωB97M-V on a cluster": -0.4}, "spread_in_decades": 5.9}, {"celsius": 250, "log10_per_second": {"r²SCAN+rVV10": 5.0, "CCSD(T) on a cluster": 2.1, "HSE06-D3(BJ)": 3.4, "rev-vdW-DF2": 5.4, "RPBE": 3.4, "ωB97M-V on a cluster": 2.0}, "spread_in_decades": 3.4}, {"celsius": 600, "log10_per_second": {"r²SCAN+rVV10": 5.1, "CCSD(T) on a cluster": 3.4, "HSE06-D3(BJ)": 4.1, "rev-vdW-DF2": 5.4, "RPBE": 4.2, "ωB97M-V on a cluster": 3.3}, "spread_in_decades": 2.1}]}, {"of": "Backwards from the path's end over the saddle. The molecule can desorb instead, so this doesn't rank gases by how readily they react.", "rates": [{"celsius": 25, "log10_per_second": {"r²SCAN+rVV10": -6.2, "CCSD(T) on a cluster": -10.0, "HSE06-D3(BJ)": -7.0, "rev-vdW-DF2": -7.7, "RPBE": null, "ωB97M-V on a cluster": -11.2}, "spread_in_decades": 5.0}, {"celsius": 250, "log10_per_second": {"r²SCAN+rVV10": 1.9, "CCSD(T) on a cluster": -0.3, "HSE06-D3(BJ)": 1.4, "rev-vdW-DF2": 1.0, "RPBE": null, "ωB97M-V on a cluster": -1.0}, "spread_in_decades": 2.9}, {"celsius": 600, "log10_per_second": {"r²SCAN+rVV10": null, "CCSD(T) on a cluster": 5.0, "HSE06-D3(BJ)": 6.0, "rev-vdW-DF2": null, "RPBE": null, "ωB97M-V on a cluster": 4.6}}]}]}, "notes": ["A separate search over sites and conformers found no product of this equation alone that lies more than 0.05 eV below this path's.", "In the potential, 10 of the 10 paths that were found reached the product with no saddle."], "states": {"about": "All of these are r²SCAN+rVV10's, unless a key names another method. An atom's number is its place in the cell, and a bonded neighbour is any atom within about 1.3 times the sum of the covalent radii, which at a saddle can be a mere contact. Energies count from the surface before the step, with any arriving gas far away. An imaginary wavenumber is from DFT's curvature along a direction that the optimiser's model gave, so its size is a lower limit. Stiff vibrations are the harmonic ones above 1300 cm⁻¹, of the atoms around the reacting bonds alone. Bader's charges are left out where their basins were doubtful, and on a slab with covalent bonds between like atoms, where their signs can mislead. Löwdin's are on another scale, and are too positive by the electrons that their orbitals miss, as their mean shows. Atoms' moments are Hirshfeld's. A slab's gap and edges are those of the whole thin slab at its k-points, surface states and underside included, so they aren't the material's own. Those points omit Γ, so they can overstate even the slab's gap, and serve only to compare states. Where a molecule has no bound empty level, its LUMO is a state of its box. The dipole is the whole cell's, and is positive where its positive end is on top.", "in_order": [{"state": "the surface before the step", "is": "a minimum", "lengths_Å": {"Ge72–Ge46": 2.42}, "stiff_vibrations_per_cm": [2104, 2124], "bonded_neighbours_Å": {"Ge46": "Ge72 2.42, Ge40 2.44, Ge39 2.44, Ge37 2.44", "Ge72": "H73 1.53, H74 1.53, F75 1.76, Ge46 2.42"}, "loewdin_charges_e": {"Ge46": -0.02, "Ge72": 0.77, "mean of all atoms": 0.03}, "gap_eV": {"r²SCAN+rVV10": 1.48, "HSE06-D3(BJ)": 1.82}, "band_edges_from_the_vacuum_eV": {"r²SCAN+rVV10": {"highest_filled": -4.82, "lowest_empty": -3.34}, "HSE06-D3(BJ)": {"highest_filled": -5.0, "lowest_empty": -3.17}}, "dipole_e_Å": -0.08}, {"state": "the arriving gas", "is": "an atom of H", "bonded_neighbours_Å": {"H76": "none"}, "loewdin_charges_e": {"H76": 0.0, "mean of all atoms": 0.0}, "moments_muB": {"molecule": 1.0, "H76": 1.0}}, {"state": "the path's start", "is": "a minimum", "energy_eV": -0.04, "lengths_Å": {"Ge72–H76": 3.04, "Ge72–Ge46": 2.42}, "stiff_vibrations_per_cm": [2095, 2115], "bonded_neighbours_Å": {"Ge46": "Ge72 2.42, Ge40 2.44, Ge39 2.44, Ge37 2.44", "Ge72": "H74 1.53, H73 1.53, F75 1.76, Ge46 2.42", "H76": "none"}, "loewdin_charges_e": {"Ge46": -0.01, "Ge72": 0.74, "H76": 0.01, "mean of all atoms": 0.03}, "moments_muB": {"cell": 1.0, "H76": 0.92}, "gap_eV": {"r²SCAN+rVV10": 1.48, "HSE06-D3(BJ)": 1.82}, "dipole_e_Å": -0.1}, {"state": "the saddle", "is": "a saddle", "energy_eV": 0.0, "lengths_Å": {"Ge72–H76": 1.98, "Ge72–Ge46": 2.47}, "angles_deg": {"Ge46–Ge72–H76": 180}, "imaginary_wavenumber_per_cm": 405, "stiff_vibrations_per_cm": [2041, 2094], "bonded_neighbours_Å": {"Ge46": "Ge40 2.44, Ge39 2.44, Ge37 2.44, Ge72 2.47", "Ge72": "H74 1.53, H73 1.53, F75 1.76, Ge46 2.47", "H76": "none"}, "loewdin_charges_e": {"Ge46": 0.0, "Ge72": 0.69, "H76": 0.01, "mean of all atoms": 0.03}, "moments_muB": {"cell": 1.0, "H76": 0.58}, "gap_eV": {"r²SCAN+rVV10": 0.89, "HSE06-D3(BJ)": 1.18}, "dipole_e_Å": -0.08}, {"state": "the path's end", "is": "a minimum", "energy_eV": -1.25, "lengths_Å": {"Ge72–H76": 1.52, "Ge72–Ge46": 3.62}, "stiff_vibrations_per_cm": [2156, 2173, 2179], "bonded_neighbours_Å": {"Ge46": "Ge40 2.43, Ge39 2.43, Ge37 2.44", "Ge72": "H73 1.52, H74 1.52, H76 1.52, F75 1.75", "H76": "Ge72 1.52"}, "loewdin_charges_e": {"Ge46": 0.02, "Ge72": 0.87, "H76": -0.05, "mean of all atoms": 0.03}, "moments_muB": {"cell": -1.0, "Ge46": -0.49}, "gap_eV": {"r²SCAN+rVV10": 0.6, "HSE06-D3(BJ)": 0.94}, "dipole_e_Å": 0.25}, {"state": "the surface after the step", "is": "a minimum", "bonded_neighbours_Å": {"Ge46": "Ge40 2.44, Ge39 2.44, Ge37 2.44"}, "loewdin_charges_e": {"Ge46": 0.02, "mean of all atoms": 0.03}, "moments_muB": {"cell": -1.0, "Ge46": -0.55}, "gap_eV": {"r²SCAN+rVV10": 0.57, "HSE06-D3(BJ)": 0.91}, "band_edges_from_the_vacuum_eV": {"r²SCAN+rVV10": {"highest_filled": -4.7, "lowest_empty": -4.13}, "HSE06-D3(BJ)": {"highest_filled": -4.86, "lowest_empty": -3.95}}, "dipole_e_Å": -0.01}, {"state": "the leaving gas", "is": "a molecule of GeH₃F", "lengths_Å": {"Ge72–H76": 1.52}, "stiff_vibrations_per_cm": [2167, 2182, 2182], "bonded_neighbours_Å": {"Ge72": "H74 1.52, H76 1.52, H73 1.52, F75 1.74", "H76": "Ge72 1.52"}, "loewdin_charges_e": {"Ge72": 0.92, "H76": -0.06, "mean of all atoms": 0.05}, "homo_lumo_gap_eV": {"r²SCAN+rVV10": 7.73, "HSE06-D3(BJ)": 8.43}}]}, "structures": {"about": "Positions in Å of the reacting groups and the atoms that hold them, with the vacuum along +z. The minima and saddles are r²SCAN+rVV10's. The slab is periodic in its plane, so two bonded atoms may be printed a cell apart.", "the path's start": "Ge37 2.00 8.08 14.04; Ge39 4.00 4.61 14.06; Ge40 6.02 8.09 14.04; Ge46 4.01 6.93 14.81; Ge72 3.92 6.93 17.23; H73 5.08 6.23 17.95; H74 3.61 8.28 17.87; F75 2.51 5.94 17.58; H76 3.99 6.85 20.27", "the saddle": "Ge37 2.00 8.08 14.05; Ge39 4.00 4.61 14.05; Ge40 6.02 8.09 14.04; Ge46 4.01 6.93 14.81; Ge72 3.92 6.86 17.28; H73 5.10 6.02 17.78; H74 3.74 8.30 17.79; F75 2.41 5.97 17.43; H76 3.84 6.82 19.26", "the path's end": "Ge37 2.00 8.07 14.07; Ge39 4.00 4.62 14.07; Ge40 6.01 8.08 14.05; Ge46 4.01 6.93 14.83; Ge72 3.47 6.63 18.40; H73 4.78 5.92 18.08; H74 3.50 8.12 18.07; F75 2.27 5.93 17.34; H76 2.96 6.34 19.80"}, "run_times": ["relaxations with the learned potential PET-MAD and D3(BJ) (75 atoms): 56 s on 8 vCPUs (AMD EPYC).", "r²SCAN+rVV10 relaxation, with the learned potential PET-MAD choosing the steps, 8 runs (71 to 76 atoms): 57 to 1,157 s each on 16 vCPUs (AMD EPYC, Intel Xeon).", "r²SCAN+rVV10 single point, with a search for lower electronic states, 11 runs (71 to 76 atoms): 125 to 1,049 s each on 16 vCPUs (AMD EPYC, Intel Xeon).", "search for the step's paths with the learned potential PET-MAD and D3(BJ) (76 atoms): 471 s on 16 vCPUs (AMD EPYC).", "starts for a second search with the learned potential PET-MAD and D3(BJ) (76 atoms): 148 s on 8 vCPUs (AMD EPYC).", "searches for saddles and their ends with a learned potential, and not DFT (76 atoms): 31 s on one shared H100.", "single points on a second search's paths with the learned potential PET-MAD and D3(BJ) (76 atoms): 39 s on 4 vCPUs (AMD EPYC).", "r²SCAN+rVV10 relaxation of a molecule in the DFT code, with the learned potential PET-MAD choosing the steps, 3 runs (1 to 5 atoms): 25 to 28 s each on 8 vCPUs (AMD EPYC).", "r²SCAN+rVV10 single point of a molecule in the DFT code, with a search for lower electronic states, 3 runs (1 to 5 atoms): 27 to 33 s each on 8 vCPUs (AMD EPYC).", "r²SCAN+rVV10 search for saddles and their ends in the DFT code, with the learned potential PET-MAD choosing the steps (76 atoms): 10,966 s on 16 vCPUs (Intel Xeon).", "search for the lowest product with the learned potential PET-MAD and D3(BJ) (76 atoms): 94 s on 16 vCPUs (AMD EPYC).", "first guesses at the step's saddles with the learned potential PET-MAD and D3(BJ) (76 atoms): 102 s on 16 vCPUs (Intel Xeon).", "relaxations with a learned potential, and not DFT (71 atoms): 2 s on one shared H100.", "checks of the proposed structures with the learned potential PET-MAD and D3(BJ) (76 atoms): 26 s on 8 vCPUs (Intel Xeon).", "rev-vdW-DF2 single point of a molecule in the DFT code, with a search for lower electronic states, 2 runs (1 to 5 atoms): 14 to 15 s each on 8 vCPUs (AMD EPYC).", "RPBE single point of a molecule in the DFT code, with a search for lower electronic states, 2 runs (1 to 5 atoms): 9 s each on 8 vCPUs (AMD EPYC).", "HSE06-D3(BJ) single point of a molecule in the DFT code, with a search for lower electronic states, 2 runs (1 to 5 atoms): 10 to 16 s each on 8 vCPUs (AMD EPYC).", "rev-vdW-DF2 single point, with a search for lower electronic states (75 atoms): 128 s on 16 vCPUs (AMD EPYC).", "RPBE single point, with a search for lower electronic states (75 atoms): 163 s on 16 vCPUs (Intel Xeon).", "HSE06-D3(BJ) single point, with a search for lower electronic states (75 atoms): 22 s on one H100.", "rev-vdW-DF2 single points on 4 structures in the DFT code, with a search for lower electronic states (76 atoms): 854 s on 16 vCPUs (Intel Xeon 6975P-C).", "RPBE single points on 4 structures in the DFT code, with a search for lower electronic states (76 atoms): 633 s on 16 vCPUs (AMD EPYC).", "HSE06-D3(BJ) single points on 4 structures in the DFT code, with a search for lower electronic states (76 atoms): 88 s on one H100.", "r²SCAN+rVV10 force constants by finite differences in the DFT code, 5 runs (71 to 76 atoms): 665 to 6,226 s each on 16 vCPUs (AMD EPYC, Intel Xeon).", "r²SCAN+rVV10 force constants by finite differences in the DFT code, 2 runs (1 to 5 atoms): 32 to 77 s each on 8 vCPUs (AMD EPYC).", "single points of a molecule or a capped cluster in HSE06-D3(BJ), ωB97M-V, r²SCAN+rVV10, in a triple-zeta basis, in the DFT code, 7 runs (1 to 18 atoms): 4 to 40 s each on 8 vCPUs (AMD EPYC).", "CCSD(T) of a molecule or a capped cluster in a triple-zeta basis, with MP2 in a quadruple-zeta one, in the DFT code, 4 runs (17 to 18 atoms): 142 to 461 s each on 32 vCPUs (AMD EPYC, Intel Xeon).", "CCSD(T) of a molecule or a capped cluster in a triple-zeta basis, with MP2 in a quadruple-zeta one, in the DFT code, 2 runs (1 to 5 atoms): 3 to 8 s each on 8 vCPUs (AMD EPYC).", "CCSD(T) of a molecule or a capped cluster in a triple-zeta basis, with MP2 in a quadruple-zeta one, in the DFT code (13 atoms): 136 s on 16 vCPUs (AMD EPYC)."]}